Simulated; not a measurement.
{"formula": "K2PbGeCl6", "space_group": "R3", "property": "refractive index and optical absorption", "method": {"name": "r²SCAN+rVV10 by independent particles, moved to HSE06's gap, without excitons, local fields, phonons or spin–orbit coupling", "program": "dft", "known_error": "In our tests on 54 crystals with direct gaps over 1.2 eV, it missed the refractive index measured below the gap by 3% on average, while Abbe numbers were about a quarter too high, and absorption near the edge was often only half the measured."}, "notes": ["If p, d or f levels of Pb form a band edge, spin–orbit coupling mixes them, which can shrink the spread between polarisations.", "The onsets share the error of HSE06's gap. In our tests on 56 compounds of Tl, Pb or Bi, HSE06 without spin–orbit coupling missed the measured gap by 0.5 eV on average, and was usually too wide.", "If this is a halide perovskite, its gap with the coupling is far too narrow: in our tests by 0.5 eV with germanium, and in static cubic cells by 1.1 to 2.1 with tin and 1.5 with lead.", "The remaining notes are on the crystal's structure and ground state.", "Without spin–orbit coupling, the gap in r²SCAN+rVV10 of a halide of Tl or Pb is typically about 10% too narrow.", "With spin–orbit coupling a gap in r²SCAN+rVV10 is usually too narrow, so it needn't be nearer the real one than the gap without."], "caution": "Some of these results are doubtful; see the notes after them.", "structure": {"cell": {"a": 7.708, "c": 17.615}, "sites": [["K", "3a", 0, 0, 0], ["K", "3a", 0, 0, 0.4968], ["Pb", "3a", 0, 0, 0.2294], ["Ge", "3a", 0, 0, 0.7217], ["Cl", "9b", 0.0752, 0.3627, 0.8034], ["Cl", "9b", 0.0924, 0.7049, 0.3079]], "relaxed_in": "r²SCAN+rVV10", "starting_structure": "a calculated one from the Alexandria database"}, "values": {"refractive_index_at_long_wavelengths": 1.89, "electronic_permittivity": 3.59, "refractive_index_at_589_nm": 1.97, "refractive_index_at_589_nm_by_polarisation": {"across c": 1.98, "along c": 1.94}, "birefringence_at_long_wavelengths": 0.039, "birefringence_at_589_nm": 0.046, "abbe_number": 16, "onset_of_direct_absorption_at_1_per_μm_eV": 3.71, "onset_above_band_gap_eV": 0.01, "onset_of_direct_absorption_at_10_per_μm_eV": 4.05, "direct_absorption_at_589_nm_per_μm": 0, "efficiency_of_an_ideal_solar_cell_0.5_μm_thick_by_direct_absorption_percent": 0.5}, "ground_state": {"method": "r²SCAN+rVV10", "program": "dft", "energy_above_hull_meV_per_atom": 61, "magnetic_order": "none"}, "notes_on_the_results": {"notes": ["Every transition is moved up by 0.48 eV, which makes the least direct gap 3.71 eV, as in HSE06. That is also its band gap.", "The transition across r²SCAN+rVV10's least direct gap, at Γ, is allowed: its Kane energy 2|p|²/m is 4.41 eV, as a mean over polarisations (6.6 across c and 0.00 along c). That is summed over the 2 transitions within about 0.03 eV of the lowest.", "Some polarisation reaches 1 per μm at 3.71 eV, and at 3.80 eV all of them do, a spread of 0.10 eV. By axis, it is first reached at 3.71 eV across c and 3.80 eV along c.", "Up to 11 eV, the mean ε₂, smoothed by 0.1 eV, has 5 peaks, of which the lowest in energy and the most prominent are 3.9 at 4.6 eV, 3.1 at 5.2 eV, 4.6 at 6.3 eV and 3.3 at 9.8 eV.", "Spin–orbit coupling, which is left out, narrows the least direct gap by 0.68 eV, and may move the onsets by as much. A solar cell's efficiency could be far from this one."]}, "run_times": {"this_property": ["HSE06 single point with band energies (10 atoms, 3×3×3 k-mesh, bands at 1 k-point): 22 s on 16 vCPUs (Intel Xeon).", "r²SCAN+rVV10 single point with independent-particle optics (10 atoms, 4×4×4 k-mesh, 98 bands, k·p interpolation between the k-points): 45 s on 4 vCPUs (Intel Xeon).", "r²SCAN+rVV10 single point with independent-particle optics (10 atoms, 4×4×4 k-mesh, 1 k-point for the optics, 23 empty bands): 45 s on 4 vCPUs (Intel Xeon).", "Together these used 12 vCPU-minutes."]}}